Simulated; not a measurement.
{"formula": "Cs2NaRuF6", "space_group": "Fm-3m", "property": "band gap", "method": {"name": "HSE06, without phonons or spin–orbit coupling", "program": "dft", "known_error": "In our one test on a magnet of a 4d or 5d metal HSE06's gap was about 2 eV wider than the measured one, and in 44 magnetic insulators of 3d metals it missed by 0.7 eV on average."}, "notes": ["Whether the gap is direct is judged in the zone of the magnetic cell, which is twice as large as the crystal's primitive cell and folds its bands.", "Excitations within a partly filled d shell can absorb light far below this gap.", "An atomic sphere holds only a third to three quarters of a 4d or 5d ion's spin.", "The remaining notes are on the crystal's structure and ground state.", "r²SCAN can choose the wrong magnetic order, or give one to a crystal that really has none."], "caution": "The crystal's structure or ground state is in some doubt; see the notes after the results.", "values": {"band_gap_eV": 2.72, "gap_type": "direct", "least_direct_gap_eV": 2.72, "sizes_of_the_largest_moments_within_atomic_spheres_μB": {"Ru": 0.66}}, "structure": {"cell": {"a": 8.752}, "sites": [["Cs", "8c", 0.25, 0.25, 0.25], ["Na", "4a", 0, 0, 0], ["Ru", "4b", 0.5, 0.5, 0.5], ["F", "24e", 0.2693, 0, 0]], "relaxed_in": "r²SCAN", "starting_structure": "a calculated one from the Materials Project"}, "ground_state": {"method": "r²SCAN", "program": "dft", "energy_above_hull_meV_per_atom": 0, "band_gap_eV": 0.86, "magnetic_order": "antiferromagnetic", "kind_of_order_is_decided_in_this_method": false}, "notes_on_the_results": {"notes": ["The remaining notes are on the crystal's structure and ground state.", "The magnetic order is undecided, since the lowest states are too close to rank with confidence.", "The gap depends on the order: in r²SCAN and on the same k-points, another state, with a net moment of 1.0 μB per formula unit, has a gap that is 0.07 eV narrower.", "A distortion to a lower symmetry strains the crystal by up to 0.9% and shifts atoms by up to 0.03 Å, which is averaged out in the structure that is given.", "The ground state leaves out spin–orbit coupling, which is strong on Ru, and can change or remove the moments, and with them the order and any gap."]}, "run_times": {"this_property": ["HSE06 single point with band energies (20 atoms, 32 k-points, bands at 1 k-point, spin-polarised): 32 s on 16 vCPUs (AMD EPYC)."]}}